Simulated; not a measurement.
{"formula": "MgMn2Pd3", "space_group": "P2/m", "property": "orbital make-up of the electronic states", "method": {"name": "r²SCAN, with Löwdin's projections of the states", "program": "our DFT code", "known_error": "In our tests on 61 crystals, our DFT code and VASP agreed within 0.05 eV on a centre and 1 point on a share nine times in ten, but another choice of orbitals often changes a share by 10 to 60% of itself, and typically moves a centre by 0.1 eV, or by 0.3 for an early metal's d and 0.7 for a metal's p."}, "notes": ["Our DFT code projects the states on free atoms' orbitals, made orthogonal by Löwdin's method, and our own script averages over energy, so counts and shares are approximate.", "A shell's centre is the mean energy of the middle 80% of its filled states, over all its element's atoms, and its marks are the means around their 10% and 90% points. Its count includes its share of the bonds, so a formally empty shell has one too.", "Energies are from the Fermi level, and states are counted down to −12 eV. A shell may have gaps between its marks, so its centre is a mean and needn't be a level. Weight in a distant band can pull a mark far out, and the centre too.", "Densities of states are of both spins, and are converged to about 5%, except beside narrow peaks and in dips. Those at the Fermi level are averaged over about 0.1 eV, so beside a steep edge they take in its tail.", "The remaining notes are on the crystal's structure and ground state.", "r²SCAN can give a metal moments that are too large, or that the real one lacks, and can choose the wrong order.", "r²SCAN's large moments on Mn made several metals' volumes over 5% too large in our tests."], "caution": "Some of these results are doubtful; see the notes after them.", "values": {"filled_shells": {"Mn 3d": {"electrons_per_atom": 5.4, "centre_eV": -3.83, "lower_mark_eV": -5.3, "upper_mark_eV": -2.1}, "Pd 4d": {"electrons_per_atom": 9.5, "centre_eV": -3.69, "lower_mark_eV": -5.3, "upper_mark_eV": -2.2}}, "states_at_the_fermi_level_per_eV_per_atom": 0.19, "mean_states_per_eV_per_atom_in_ranges_from_the_fermi_level": {"−1.5 to 0 eV": 0.23, "−0.3 to 0 eV": 0.14, "0 to 0.3 eV": 0.37, "0 to 1.5 eV": 0.82}, "shares_at_the_fermi_level_percent": {"Mn 3d": 18, "Pd 4d": 15, "the rest": 67}, "states_at_the_fermi_level_per_eV_per_atom_of_its_element": {"Mn 3d": 0.099, "Pd 4d": 0.058}}, "structure": {"cell": {"a": 4.578, "b": 2.919, "c": 6.846, "beta": 99.19}, "sites": [["Mg", "1a", 0, 0, 0], ["Mn", "2m", 0.3485, 0, 0.6637], ["Pd", "1e", 0.5, 0.5, 0], ["Pd", "2n", 0.1536, 0.5, 0.3357]], "relaxed_in": "r²SCAN", "starting_structure": "a calculated one from the Alexandria database"}, "ground_state": {"method": "r²SCAN", "program": "our DFT code", "energy_above_hull_meV_per_atom": 20, "magnetic_order": "antiferromagnetic"}, "notes_on_the_results": {"notes": ["Within 1.5 eV of the Fermi level the density of states, per eV and atom and averaged over about 0.1 eV, is highest (1.25) at +1.30 eV. Within 1.5 eV of the Fermi level it is lowest (0.13) at −0.20 eV.", "The rest of the states lies in shells that aren't named, such as most elements' outer s, or in no orbital, as between the atoms. At the Fermi level it is so large that the named shells are a poor description. Most metals' empty p shells aren't projected on, so their neighbours' counts and shares take in part of that weight.", "The remaining notes are on the crystal's structure and ground state.", "The crystal's relaxation began in space group Cmmm with 6 atoms in the primitive cell, and didn't keep that symmetry."]}, "run_times": {"this_property": ["Our DFT code, r²SCAN single point with density of states (12 atoms, 294 k-points, 1,960-point k-mesh for the density of states, spin-polarised): 68 s on 16 vCPUs (AMD EPYC)."]}}